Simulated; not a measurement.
{"formula": "K2NaIrO4", "space_group": "I-4", "property": "Bader charges", "method": {"name": "r²SCAN, with Bader's analysis of the density", "program": "our DFT code", "known_error": "In our tests on over 100 crystals, our DFT code's and VASP's mean charges of an element differed by 0.01 e in the median, and by about 0.3 e at most, in perchlorates, where our DFT code's match a calculation with all the electrons."}, "notes": ["A Bader charge is not an oxidation state: in a salt it's usually smaller, and in an alloy it also counts how the atoms share the space.", "Our own script averages the atoms' charges, and gives any maximum of the density on a bond between two like atoms of a non-metal or metalloid to those atoms.", "The values leave out spin–orbit coupling.", "The remaining notes are on the crystal's structure and ground state.", "The ground state's two gaps alone don't show whether spin–orbit coupling has inverted the bands.", "The magnetic orders were compared without spin–orbit coupling, which is strong on Ir, and can change which is lowest.", "r²SCAN can choose the wrong magnetic order, or give one to a crystal that really has none."], "caution": "The crystal's structure or ground state is in some doubt; see the notes after the results.", "values": {"mean_charges_e": {"K": 0.84, "Na": 0.89, "Ir": 1.64, "O": -1.05}, "mean_basin_volumes_Å3": {"K": 18.7, "Na": 9.6, "Ir": 19.3, "O": 16.8}}, "structure": {"cell": {"a": 6.186, "c": 6.977}, "sites": [["K", "2a", 0, 0, 0], ["K", "2c", 0, 0.5, 0.25], ["Na", "2b", 0, 0, 0.5], ["Ir", "2d", 0, 0.5, 0.75], ["O", "8g", 0.1638, 0.252, 0.7213]], "relaxed_in": "r²SCAN", "starting_structure": "a calculated one from the Alexandria database"}, "ground_state": {"method": "r²SCAN", "program": "our DFT code", "energy_above_hull_meV_per_atom": 85, "magnetic_order": "ferromagnetic"}, "notes_on_the_results": {"notes": ["The remaining notes are on the crystal's structure and ground state.", "Without a U, the gap in r²SCAN of a compound with moments on an open d shell can be several times too narrow."]}, "run_times": {"this_property": ["Our DFT code, r²SCAN single point with Bader charges (8 atoms, 432 k-points, spin-polarised): 81 s on 4 vCPUs (Intel Xeon)."]}}